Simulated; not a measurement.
{"formula": "SrWO4", "space_group": "I4_1/a", "property": "relaxed structure and ground state", "method": {"name": "vdW-DF-cx", "program": "VASP 6.6.1", "in_general": "The crystal is relaxed with density functional theory in VASP, a plane-wave PAW code, using vdW-DF-cx, a nonlocal van der Waals functional, with spin. DFT starts from a learned potential's guess (PET-MAD or PET-OMat) where that lies near the starting structure, and from the starting structure too where the guess goes far. A few collinear magnetic orders are tried wherever a moment survives, and the relaxation keeps the starting symmetry unless such an order lowers it. All this is at 0 K, for perfectly ordered crystals, without zero-point energy, spin–orbit coupling or a Hubbard U. VASP gives the energies, forces and stresses, and our own optimiser moves the atoms and the cell, with the stress corrected for the finite cutoff."}, "values": {"volume_Å3_per_atom": 14.54, "density_g_per_cm3": 6.38, "formation_energy_eV_per_atom": -2.762, "band_gap_eV": 4.41, "least_direct_gap_eV": 4.41, "magnetic_order": "none"}, "structure": {"origin_choice": 2, "cell": {"a": 5.417, "c": 11.896}, "sites": [["Sr", "4a", 0, 0.25, 0.125], ["W", "4b", 0, 0.25, 0.625], ["O", "16f", 0.1435, 0.0138, 0.7083]], "relaxed_in": "vdW-DF-cx", "starting_structure": "a calculated one from the Materials Project", "before_relaxation": {"space_group": "I4_1/a", "origin_choice": 2, "cell": {"a": 5.44, "c": 11.94}, "sites": [["Sr", "4a", 0, 0.25, 0.125], ["W", "4b", 0, 0.25, 0.625], ["O", "16f", 0.1422, 0.0144, 0.708]]}}, "notes_on_the_results": {"notes": ["Relaxed SrWO₄: space group I4_1/a, 12 atoms in the primitive cell, 14.54 Å³ per atom, 6.38 g/cm³", "Neighbours: Sr has 8 O (4 at 2.56 and 4 at 2.60 Å) [SrO₈ triangular dodecahedron]. W has 4 O at 1.80 Å [WO₄ tetrahedron]. O has 1 W at 1.80 Å and 2 Sr at 2.56 and 2.60 Å. The shortest Sr–W distance is 3.83 Å.", "Formation energy: −2.762 eV per atom, from fcc Sr (space group Fm-3m), bcc W (space group Im-3m) and O₂ molecules.", "Magnetism: no moments survive from a start with parallel spins.", "Band gap (vdW-DF-cx): 4.41 eV, direct, at Γ."]}, "run_times": {"this_calculation": ["VASP, vdW-DF-cx single point, 2 runs (12 atoms): 83 s (128 k-points) and 2.6 min (32 k-points, spin-polarised, light settings) on 16 vCPUs (AMD EPYC).", "The learned potential PET-OMat, finite-difference Hessian to precondition DFT's relaxation (12 atoms): 8 s on 4 vCPUs (AMD EPYC).", "VASP, vdW-DF-cx relaxation (12 atoms, 32 k-points, 4 steps): 2.2 min on 16 vCPUs (AMD EPYC).", "VASP, vdW-DF-cx single point with band energies (12 atoms, 75 k-points, bands at 52 k-points): 6.3 min on 16 vCPUs (Intel Xeon).", "Together these used 3.4 vCPU-hours."]}}